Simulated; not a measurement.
{"series": "A metal's adatom takes a ligand from the terrace and desorbs (the metal and its face: W on W(110); the element that it takes: F; its other ligands, which are O atoms: 2; the atoms of that element on the cell's terrace: 4)", "what_changes": "the atoms of that element that it already has", "about": "These values are gathered from the members' own records, and the series may have further members that aren't given here. A pair of members is compared in the methods that have both. The methods disagree on it if two put it in opposite orders, each by more than any stated margin, and it's otherwise too close to tell if one is within that margin. Signs are counted likewise. A percentage is null where the mean size is within the margin. Agreement between methods doesn't show that they're right.", "quantities": [{"quantity": "the barrier to the ligand's uptake, from the lowest earlier minimum, in eV", "methods_and_checks": ["Plane-wave PAW DFT on slabs in the DFT code, with no zero-point terms. A learned potential proposed the structures, r²SCAN+rVV10 converged them, and any other method is a single point on those. This sort of step hasn't been checked against measurements. In a related check of 14 measured bonds of H, O, Cl and I atoms to metals, r²SCAN+rVV10 overbound by a mean 12% (28% in the four with a halogen), where RPBE erred by 5%. RPBE has no dispersion term, so can put a state that dispersion binds, as it does a large adsorbed molecule, far too high. The methods' agreement is therefore also counted without it. Each member's path starts from just one arrangement. So a difference of several tenths of an eV, or as much as a barrier itself, may only reflect the side from which the ligand comes, or a missed path."], "members": [{"member": "0", "note": "Its own record lists a doubt. It counts from a form of the surface 0.20 eV below the prepared one. One of its adsorbed product's ligands still sits in a hollow of the terrace. The barrier counts from before a move of 1.7 Å to the path's start, whose own saddle wasn't located. Its path ends 0.17 eV above the lowest adsorbed product found. ", "rev-vdW-DF2": 1.12, "RPBE": 1.22}, {"member": "1", "note": "It counts from a form of the surface 0.14 eV below the prepared one. The barrier's saddle is that of the approach across the terrace, with the new bond's atoms still 3.3 Å apart.", "r²SCAN+rVV10": 0.54, "rev-vdW-DF2": 0.43}]}, {"quantity": "the reaction energy of the ligand's uptake, to the lowest adsorbed product found, in eV", "methods_and_checks": ["Plane-wave PAW DFT on slabs in the DFT code, with no zero-point terms. A learned potential proposed the structures, r²SCAN+rVV10 converged them, and any other method is a single point on those. This sort of step hasn't been checked against measurements. In a related check of 14 measured bonds of H, O, Cl and I atoms to metals, r²SCAN+rVV10 overbound by a mean 12% (28% in the four with a halogen), where RPBE erred by 5%. RPBE has no dispersion term, so can put a state that dispersion binds, as it does a large adsorbed molecule, far too high. The methods' agreement is therefore also counted without it."], "members": [{"member": "0", "note": "Its own record lists a doubt. It counts from a form of the surface 0.20 eV below the prepared one. One of its adsorbed product's ligands still sits in a hollow of the terrace.", "r²SCAN+rVV10": -0.14, "rev-vdW-DF2": -0.12, "RPBE": -0.19}, {"member": "1", "note": "It counts from a form of the surface 0.14 eV below the prepared one.", "r²SCAN+rVV10": 0.23, "RPBE": 0.01}]}, {"quantity": "the desorption energy of the lowest adsorbed product found, in eV", "methods_and_checks": ["Plane-wave PAW DFT on slabs in the DFT code, with no zero-point terms. A learned potential proposed the structures, r²SCAN+rVV10 converged them, and any other method is a single point on those. This sort of step hasn't been checked against measurements. In a related check of 14 measured bonds of H, O, Cl and I atoms to metals, r²SCAN+rVV10 overbound by a mean 12% (28% in the four with a halogen), where RPBE erred by 5%. RPBE has no dispersion term, so can put a state that dispersion binds, as it does a large adsorbed molecule, far too high. The methods' agreement is therefore also counted without it."], "members": [{"member": "0", "note": "Its own record lists a doubt. One of its adsorbed product's ligands still sits in a hollow of the terrace.", "r²SCAN+rVV10": 5.9, "rev-vdW-DF2": 5.33, "RPBE": 3.94}, {"member": "1", "r²SCAN+rVV10": 4.4, "rev-vdW-DF2": 3.8, "RPBE": 2.32}], "agreement": {"margin": 0.03, "all methods but RPBE": {"on_each_member's_sign": {"agree": 2, "disagree": 0}, "on_each_pair's_order": {"agree": 1, "disagree": 0}}, "all methods": {"on_each_member's_sign": {"agree": 2, "disagree": 0}, "on_each_pair's_order": {"agree": 1, "disagree": 0}}, "rev-vdW-DF2 against r²SCAN+rVV10": {"on_each_member's_sign": {"agree": 2, "disagree": 0}, "on_each_pair's_order": {"agree": 1, "disagree": 0}, "mean_difference": -0.585, "mean_absolute_difference_as_percent_of_the_mean_size": 11.4, "mean_absolute_difference_in_changes_between_members_as_percent_of_their_mean_size": 2.0}, "RPBE against r²SCAN+rVV10": {"on_each_member's_sign": {"agree": 2, "disagree": 0}, "on_each_pair's_order": {"agree": 1, "disagree": 0}, "mean_difference": -2.02, "mean_absolute_difference_as_percent_of_the_mean_size": 39.2, "mean_absolute_difference_in_changes_between_members_as_percent_of_their_mean_size": 8.0}}}, {"quantity": "the reaction energy, to the product in the gas, in eV", "methods_and_checks": ["Plane-wave PAW DFT on slabs in the DFT code, with no zero-point terms. A learned potential proposed the structures, r²SCAN+rVV10 converged them, and any other method is a single point on those. This sort of step hasn't been checked against measurements. In a related check of 14 measured bonds of H, O, Cl and I atoms to metals, r²SCAN+rVV10 overbound by a mean 12% (28% in the four with a halogen), where RPBE erred by 5%. RPBE has no dispersion term, so can put a state that dispersion binds, as it does a large adsorbed molecule, far too high. The methods' agreement is therefore also counted without it."], "members": [{"member": "0", "note": "Its own record lists a doubt. It counts from a form of the surface 0.20 eV below the prepared one. One of its adsorbed product's ligands still sits in a hollow of the terrace.", "r²SCAN+rVV10": 5.75, "rev-vdW-DF2": 5.21, "RPBE": 3.76}, {"member": "1", "note": "It counts from a form of the surface 0.14 eV below the prepared one.", "r²SCAN+rVV10": 4.63, "rev-vdW-DF2": 3.95, "RPBE": 2.33}], "agreement": {"margin": 0.03, "all methods but RPBE": {"on_each_member's_sign": {"agree": 2, "disagree": 0}, "on_each_pair's_order": {"agree": 1, "disagree": 0}}, "all methods": {"on_each_member's_sign": {"agree": 2, "disagree": 0}, "on_each_pair's_order": {"agree": 1, "disagree": 0}}, "rev-vdW-DF2 against r²SCAN+rVV10": {"on_each_member's_sign": {"agree": 2, "disagree": 0}, "on_each_pair's_order": {"agree": 1, "disagree": 0}, "mean_difference": -0.61, "mean_absolute_difference_as_percent_of_the_mean_size": 11.8, "mean_absolute_difference_in_changes_between_members_as_percent_of_their_mean_size": 12.5}, "RPBE against r²SCAN+rVV10": {"on_each_member's_sign": {"agree": 2, "disagree": 0}, "on_each_pair's_order": {"agree": 1, "disagree": 0}, "mean_difference": -2.15, "mean_absolute_difference_as_percent_of_the_mean_size": 41.3, "mean_absolute_difference_in_changes_between_members_as_percent_of_their_mean_size": 27.7}}}]}